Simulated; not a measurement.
{"material": "A free film of wurtzite (P6₃mc) AlN with (11-20) faces, 10 layers of cations thick, at its crystal's own lattice, with 1 × (HCl taken up) on each face of the cell", "series": ["A free film of wurtzite (P6₃mc) AlN with (11-20) faces, 10 layers of cations thick, at its crystal's own lattice, with both faces ended alike. What changes is the ending.", "A free film of a compound in the phase wurtzite (P6₃mc) with (11-20) faces, 10 layers of cations thick, at its crystal's own lattice, with 1 × (HCl taken up) on each face of the cell. What changes is the compound."], "method": "Plane-wave PAW DFT in VASP 6.6.1, with static nuclei and a 600 eV cutoff, on a neutral periodic film of Al20N20H2Cl2 with 14 Å of vacuum and a dipole correction. It was cut from the crystal's r²SCAN+rVV10 structure (indexed on a cell of 3.102, 3.102 and 4.970 Å at 90.0°, 90.0° and 120.0°), with a face of 4.970 × 5.372 Å at 90.0°. Energies are on a 2×3 k-mesh that is shifted off Γ. Levels are on a 4×4 one with Γ, which can miss a band's edge, and so are HSE06's energies, as differences from r²SCAN+rVV10's. One-shot HSE06 is HSE06's energy and levels on r²SCAN+rVV10's orbitals, without self-consistency. There is no vibrational energy, substrate or electrode. The learned potential PET-MAD, with an electrostatic term of ours, relaxed 423 arrangements of a face on 1 cut of the crystal, with the inside held, and then 29 whole films. With its steps, r²SCAN+rVV10 relaxed 3 structures, and this is the lowest that keeps the phase. The others ended +0.05 and +0.10 eV from it. No larger cell was searched, and no other phase unless the film fell into it. Every atom was free, with no symmetry. The other functionals' values are single points on that structure and on its crystal's. By our own marks, a film keeps its phase if at most a twentieth of its middle layers' bonds break, as few are new, and as vectors they lie within 0.28 Å of the crystal's on average. A bond that moves by over 1.2 Å counts as broken.", "known_errors": ["We have no measured energy for this sort of ending.", "The crystals' ionisation energies in HSE06, one-shot or self-consistent, against 9 from photoemission on oxides and GaN: 7% off on average (our mark is 10%), and 3 are too large in size; the changes between them are 71% off (mark 50%), and 24 of 27 go the right way. This missed our marks.", "A search with twice the effort, from another seed, found a lower form, by over 0.02 J/m², in 3 of 34 films with an ending or moved ions that keep their phase. The largest gain was 0.09 J/m², or 8% of their mean surface energy.", "The records give the forms so found, but a film with no such start may have missed as much.", "With hydrogen on the faces, the levels depend on which of several nearly tied arrangements is lowest. In 33 of our first 94 watered films with several forms, those within 0.1 eV of each other differed by over 0.5 eV in the vacuum's step, and by up to 1.9 eV, or 30% of an ionisation energy.", "In PBEsol, Quantum ESPRESSO's energies for each area differ from VASP's by 1.1% on average, in 82 of our bare films.", "On average over the 39 of our bare AlN films that had both, one-shot HSE06 differs from self-consistent HSE06 by 0.2% in the energy for each area, +0.12 eV (+1.9%) in the ionisation energy and +0.01 eV (+0.3%) in the gap."], "thickness_at_the_crystal's_density_nm": 1.55, "r²SCAN+rVV10_phase": "Of the 48 bonds that its middle has as cut, it has broken 0, and it has made 0 new. As vectors they lie 0.02 Å from the crystal's. The coordination there is 4.0. So it keeps its phase.", "energies": {"about": "The film's energy over that of its crystal and the gases, for the area of its two faces, so it's their mean. The cell takes up 2 HCl, as free molecules at 0 K.", "surface_energy_J_per_m2": {"r²SCAN+rVV10": 0.948, "r²SCAN": 0.837, "PBEsol": 0.825, "LDA": 0.788, "one-shot HSE06": 0.828, "spread_as_percent_of_the_main_value": 17}, "the_compound's_usual_phase": "wurtzite (P6₃mc)", "the_film's_energy_over_that_phase's_crystal_and_the_gases_meV_per_cation": {"r²SCAN+rVV10": 157.9, "r²SCAN": 139.5, "PBEsol": 137.4, "LDA": 131.3, "one-shot HSE06": 137.9}, "coverage": "3.75 × (HCl taken up) per nm²", "energy_of_the_change_from_the_bare_film_eV": {"for": "each (HCl taken up)", "r²SCAN+rVV10": -2.992, "r²SCAN": -2.842, "PBEsol": -2.699, "LDA": -2.987, "one-shot HSE06": -2.708, "methods_agree_on_the_sign": "yes"}}, "r²SCAN+rVV10_stress": {"about": "The film's stress beyond its crystal's, as the mean of its two faces. It's positive where a face would shrink, and x is along the cell's first axis.", "surface_stress_N_per_m": {"xx": -1.39, "yy": -1.86, "xy": 0.0}}, "r²SCAN+rVV10_polarisation": {"cations'_mean_shift_against_the_anions_along_x_y_and_the_normal_A": {"in_the_crystal": [0.588, 0.0, 0.0], "in_the_film's_middle": [0.588, 0.0, 0.0]}, "about_that_shift": "The film's is the crystal's, plus the mean change in each middle cation's offset from the centre of the 5 anions that are its nearest in the unstrained crystal.", "that_shift_in_the_middle_along_the_crystal's_as_percent_of_it": 100}, "levels_eV": {"the_top's_vacuum_over_the_bottom's": {"r²SCAN+rVV10": 0.0, "r²SCAN": 0.0, "PBEsol": 0.0, "LDA": 0.0}, "about_the_edges": "Against the vacuum beside each face. The film's own edges are its last filled and first empty levels, wherever in the film they lie. The crystal's edges are those of the bulk, placed by the mean potential at the middle layers' cations, so they leave out surface states and confinement.", "the_film's_own_edges": {"r²SCAN+rVV10": {"top": {"ionisation_energy": 7.07, "electron_affinity": 3.62}, "bottom": {"ionisation_energy": 7.07, "electron_affinity": 3.62}, "gap": 3.45}, "one-shot HSE06": {"top": {"ionisation_energy": 7.69, "electron_affinity": 3.41}, "bottom": {"ionisation_energy": 7.69, "electron_affinity": 3.41}, "gap": 4.28}}, "the_crystal's_edges": {"r²SCAN+rVV10": {"top": {"ionisation_energy": 7.7, "electron_affinity": 2.78}, "bottom": {"ionisation_energy": 7.7, "electron_affinity": 2.79}, "gap": 4.92}, "one-shot HSE06": {"top": {"ionisation_energy": 8.27, "electron_affinity": 2.67}, "bottom": {"ionisation_energy": 8.27, "electron_affinity": 2.67}, "gap": 5.6}}, "change_in_the_crystal's_ionisation_energy_from_the_bare_film_as_the_faces'_mean": {"r²SCAN+rVV10": 1.48, "one-shot HSE06": 1.49, "methods_agree_on_the_sign": "yes"}}, "r²SCAN+rVV10_structure": {"about": "Coordinations are Hoppe's effective ones, with their weighted bond lengths. An anion's charge is Bader's, with its hydrogens'. A face's anions are those down to 1.2 Å under its outer layer of cations.", "space_group_within_0.05_A": "P2_1", "its_cut_leaves_two_like_faces": true, "the_crystal": {"coordination": 4.0, "bond_A": 1.888, "bader_charge_e": 2.41, "anions": ["2 N on 4 cations at 1.89 Å, -2.41 e"]}, "layers_of_cations_from_the_top": {"coordination": [3.4, 4.0, 4.0, 4.0, 4.0, 4.0, 4.0, 4.0, 4.0, 3.4], "bond_A": [1.888, 1.878, 1.892, 1.887, 1.888, 1.888, 1.887, 1.892, 1.878, 1.888], "bader_charge_e": [2.38, 2.42, 2.41, 2.42, 2.42, 2.42, 2.42, 2.41, 2.42, 2.38]}, "spacings_between_them_A": [1.466, 1.563, 1.551, 1.55, 1.553, 1.55, 1.551, 1.563, 1.466], "their_changes_from_the_crystal's_percent": [-5.5, 0.8, 0.0, 0.0, 0.1, 0.0, 0.0, 0.8, -5.5], "each_face's_anions_and_any_foreign_ones_inside": {"top": ["1 Cl on 1 cation at 2.15 Å, -0.82 e", "1 N on 3 cations at 1.79 Å, -2.31 e", "1 NH on 3 cations at 1.88 Å, -1.63 e"], "bottom": ["1 Cl on 1 cation at 2.15 Å, -0.82 e", "1 N on 3 cations at 1.79 Å, -2.31 e", "1 NH on 3 cations at 1.88 Å, -1.63 e"]}, "cell_A": [[4.97, 0.0, 0.0], [0.0, 5.372, 0.0], [0.0, 0.0, 31.7]], "fractional_positions": {"Cl": "0.8771 0.6502 0.7797; 0.3775 0.8445 0.2203", "H": "0.4502 0.7468 0.7461; 0.9506 0.7478 0.2539", "Al": "0.9932 0.8293 0.7217; 0.5240 0.1407 0.7140; 0.9972 0.3239 0.6723; 0.5043 0.6549 0.6709; 0.9992 0.8282 0.6230; 0.5026 0.1609 0.6216; 0.5014 0.6631 0.5735; 0.0008 0.3299 0.5733; 0.0011 0.8306 0.5246; 0.5016 0.1638 0.5244; 0.0017 0.3311 0.4756; 0.5011 0.6643 0.4754; 0.5011 0.1650 0.4266; 0.0015 0.8317 0.4265; 0.0029 0.3339 0.3784; 0.4995 0.6666 0.3769; 0.0047 0.8397 0.3291; 0.4976 0.1706 0.3276; 0.0245 0.3539 0.2860; 0.4936 0.6653 0.2783", "N": "0.3728 0.8283 0.7194; 0.8768 0.1470 0.7173; 0.8822 0.6567 0.6718; 0.3788 0.3267 0.6713; 0.3827 0.8278 0.6229; 0.8830 0.1621 0.6217; 0.8830 0.6634 0.5735; 0.3827 0.3301 0.5734; 0.3831 0.8304 0.5246; 0.8829 0.1639 0.5243; 0.3830 0.3310 0.4757; 0.8831 0.6645 0.4754; 0.8829 0.1648 0.4266; 0.3832 0.8315 0.4264; 0.3833 0.3327 0.3783; 0.8830 0.6669 0.3771; 0.8793 0.1679 0.3287; 0.3825 0.8379 0.3282; 0.3773 0.3476 0.2827; 0.8732 0.6662 0.2806"}}, "run_times": ["a crystal's r²SCAN+rVV10 relaxation in VASP, with steps from PET-MAD (4 atoms): 162 s on 8 vCPUs (AMD EPYC).", "a search of the faces with the learned potential PET-MAD, 5 runs (40 to 44 atoms): 103 to 362 s each on 16 vCPUs (AMD EPYC, Intel Xeon).", "a film's r²SCAN+rVV10 relaxation in VASP, with steps from PET-MAD, 4 runs (40 to 44 atoms): 433 to 1,313 s each on 16 vCPUs (AMD EPYC, Intel Xeon).", "relaxations with the learned potential PET-MAD (44 atoms): 38 s on 8 vCPUs (AMD EPYC).", "a film's single points in VASP, in r²SCAN+rVV10, r²SCAN, PBEsol and the LDA, with Bader's charges by critic2, 2 runs (40 to 44 atoms): 481 to 641 s each on 16 vCPUs (AMD EPYC).", "a film's one-shot HSE06 single point in VASP, after one in r²SCAN+rVV10 (44 atoms): 433 s on 32 vCPUs (AMD EPYC).", "a crystal's single points in VASP, in r²SCAN+rVV10, r²SCAN, PBEsol and the LDA, with Bader's charges by critic2, 2 runs (4 atoms): 127 to 229 s each on 8 vCPUs (AMD EPYC, Intel Xeon).", "a crystal's one-shot HSE06 single point in VASP, after one in r²SCAN+rVV10, 2 runs (4 atoms): 73 to 125 s each on 8 vCPUs (AMD EPYC, Intel Xeon).", "a film's one-shot HSE06 single point in VASP, after one in r²SCAN+rVV10 (40 atoms): 622 s on 16 vCPUs (AMD EPYC).", "a molecule's r²SCAN+rVV10 relaxation in VASP, and its single points in the other functionals (2 atoms): 239 s on 16 vCPUs (AMD EPYC)."]}